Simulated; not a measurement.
{"formula": "Pd7Bi2Te2", "space_group": "C2/m", "property": "orbital make-up of the electronic states", "method": {"name": "r²SCAN, with Löwdin's projections of the states", "program": "our DFT code", "known_error": "In our tests on 61 crystals, our DFT code and VASP agreed within 0.05 eV on a centre and 1 point on a share nine times in ten, but another choice of orbitals often changes a share by 10 to 60% of itself, and typically moves a centre by 0.1 eV, or by 0.3 for an early metal's d and 0.7 for a metal's p."}, "notes": ["Our DFT code projects the states on free atoms' orbitals, made orthogonal by Löwdin's method, and our own script averages over energy, so counts and shares are approximate.", "A shell's centre is the mean energy of the middle 80% of its filled states, over all its element's atoms, and its marks are the means around their 10% and 90% points. Its count includes its share of the bonds, so a formally empty shell has one too.", "Energies are from the Fermi level, and states are counted down to −12 eV, or −17 for Bi 6s, Bi 6p, Te 5s and Te 5p. A shell may have gaps between its marks, so its centre is a mean and needn't be a level. Weight in a distant band can pull a mark far out, and the centre too.", "Densities of states are of both spins, and are converged to about 5%, except beside narrow peaks and in dips. Those at the Fermi level are averaged over about 0.1 eV, so beside a steep edge they take in its tail.", "The rest of the states lies in shells that aren't named, such as most elements' outer s, or in no orbital, as between the atoms. Most metals' empty p shells aren't projected on, so their neighbours' counts and shares take in part of that weight.", "These states are calculated without spin–orbit coupling, which would split Bi 6p and Te 5p."], "values": {"filled_shells": {"Pd 4d": {"electrons_per_atom": 9.4, "centre_eV": -2.81, "lower_mark_eV": -4.7, "upper_mark_eV": -1.3}, "Bi 6s": {"electrons_per_atom": 1.8, "centre_eV": -11.1, "lower_mark_eV": -12.1, "upper_mark_eV": -3.8}, "Bi 6p": {"electrons_per_atom": 3.0, "centre_eV": -3.69, "lower_mark_eV": -5.9, "upper_mark_eV": -0.8}, "Te 5s": {"electrons_per_atom": 1.7, "centre_eV": -12.43, "lower_mark_eV": -13.1, "upper_mark_eV": -6.2}, "Te 5p": {"electrons_per_atom": 4.1, "centre_eV": -4.4, "lower_mark_eV": -6.3, "upper_mark_eV": -0.9}}, "states_at_the_fermi_level_per_eV_per_atom": 0.27, "mean_states_per_eV_per_atom_in_ranges_from_the_fermi_level": {"−1.5 to 0 eV": 0.73, "−0.3 to 0 eV": 0.35, "0 to 0.3 eV": 0.28, "0 to 1.5 eV": 0.4}, "shares_at_the_fermi_level_percent": {"Pd 4d": 44, "Bi 6p": 23, "Te 5p": 17, "Te 5s": 3, "Bi 6s": 2, "the rest": 12}, "states_at_the_fermi_level_per_eV_per_atom_of_its_element": {"Pd 4d": 0.19, "Bi 6s": 0.025, "Bi 6p": 0.34, "Te 5s": 0.041, "Te 5p": 0.25}}, "structure": {"cell": {"a": 9.452, "b": 9.659, "c": 5.193, "beta": 112.9}, "sites": [["Pd", "2a", 0, 0, 0], ["Pd", "4i", 0.3343, 0, 0.4984], ["Pd", "8j", 0.1678, 0.2466, 0.1787], ["Bi", "4h", 0, 0.2515, 0.5], ["Te", "4i", 0.2664, 0, 0.9605]], "relaxed_in": "r²SCAN", "starting_structure": "a calculated one from the Alexandria database"}, "ground_state": {"method": "r²SCAN", "program": "our DFT code", "energy_above_hull_meV_per_atom": 70, "magnetic_order": "none"}, "notes_on_the_results": {"notes": ["Within 1.5 eV of the Fermi level the density of states, per eV and atom and averaged over about 0.1 eV, is highest (1.67) at the lower end of that range. Within 1.5 eV of the Fermi level it is lowest (0.27) at +0.05 eV."]}, "run_times": {"this_property": ["Our DFT code, r²SCAN single point with density of states (11 atoms, 288 k-points, 1,400-point k-mesh for the density of states): 35 s on 16 vCPUs (AMD EPYC)."]}}